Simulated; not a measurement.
{"formula": "Rb9Au3O2", "space_group": "P-3m1", "property": "phonon spectrum", "method": {"name": "harmonic phonons by finite displacements in r²SCAN", "program": "Our DFT code for the forces and phonopy 4.13 for the interpolation, with our own scripts for the force constants and sums", "known_error": "In our tests of r²SCAN, 11 of 136 crystals with a measured structure had an imaginary mode, and in 7 crystals whose lowest mode was at 20i to 73i cm⁻¹, VASP's lay within 9 cm⁻¹ of it."}, "notes": ["The force constants are from frozen waves at 4 distinct wavevectors, on a superlattice that is at least 15 Å across. The softest waves were calculated again with more k-points.", "The electrons are smeared by 0.15 eV, which weakens any anomaly that comes from the Fermi surface.", "The zone's boundary is listed only where a wave doubles the cell.", "In a metal an imaginary mode can depend on the functional: in our test on a compound without moments, one of about 70i cm⁻¹ in r²SCAN was a real 75 in PBEsol.", "The k-points can move a metal's low modes far: in our tests a denser mesh raised one by half in one metal, and made a large imaginary one real in another.", "The dispersion's lines are in the reciprocal axes of the conventional cell, and run from Γ up to the wave that doubles the primitive cell. A point with * is interpolated, which is least sure for the lowest branches, and can make a real mode imaginary.", "A negative frequency is an imaginary one.", "The values leave out spin–orbit coupling."], "caution": "Some of these results are doubtful; see the notes after them.", "values": {"has_imaginary_modes": true, "most_imaginary_frequency_cm-1": -19, "most_imaginary_at": "A", "highest_frequency_cm-1": 283, "optical_frequencies_at_gamma_cm-1": [-14, -14, -9, 16, 24, 24, 25, 25, 25, 26, 26, 28, 31, 32, 32, 34, 34, 35, 58, 58, 64, 64, 65, 65, 80, 80, 82, 82, 87, 93, 93, 112, 133, 242, 244, 244, 279, 279, 283], "frequencies_at_zone_boundary_cm-1": {"A": [-19, -19, -17, 14, 14, 19, 19, 22, 24, 24, 24, 26, 26, 31, 31, 32, 32, 32, 38, 38, 38, 51, 51, 54, 65, 67, 67, 75, 75, 89, 89, 90, 94, 94, 105, 135, 238, 247, 247, 275, 275, 283], "M": [-18, 17, 18, 20, 21, 23, 24, 24, 24, 26, 26, 27, 28, 28, 30, 30, 37, 41, 45, 46, 47, 50, 52, 55, 57, 58, 72, 74, 78, 86, 88, 92, 94, 94, 116, 125, 242, 248, 248, 274, 279, 283], "L": [-13, 18, 19, 21, 22, 22, 23, 23, 23, 25, 25, 25, 27, 28, 29, 29, 32, 40, 42, 46, 48, 53, 54, 57, 58, 64, 67, 78, 83, 83, 84, 88, 94, 98, 114, 125, 245, 247, 249, 273, 278, 278]}, "dispersion_cm-1": {"(ζ, 0, 0)": {"ζ = 0": [-14, -14, -9, 0, 0, 0, 16, 24, 24, 25, 25, 25, 26, 26, 28, 31, 32, 32, 34, 34, 35, 58, 58, 64, 64, 65, 65, 80, 80, 82, 82, 87, 93, 93, 112, 133, 242, 244, 244, 279, 279, 283], "ζ = 1/4*": [-16, 7, 11, 12, 13, 21, 22, 24, 24, 25, 26, 27, 28, 28, 29, 31, 33, 35, 36, 39, 40, 54, 55, 57, 62, 64, 70, 76, 78, 86, 86, 90, 93, 94, 113, 130, 243, 244, 246, 278, 279, 283], "ζ = 1/2": [-18, 17, 18, 20, 21, 23, 24, 24, 24, 26, 26, 27, 28, 28, 30, 30, 37, 41, 45, 46, 47, 50, 52, 55, 57, 58, 72, 74, 78, 86, 88, 92, 94, 94, 116, 125, 242, 248, 248, 274, 279, 283]}, "(ζ, ζ, 0)": {"ζ = 0": [-14, -14, -9, 0, 0, 0, 16, 24, 24, 25, 25, 25, 26, 26, 28, 31, 32, 32, 34, 34, 35, 58, 58, 64, 64, 65, 65, 80, 80, 82, 82, 87, 93, 93, 112, 133, 242, 244, 244, 279, 279, 283], "ζ = 1/3*": [-8, 11, 11, 22, 22, 24, 24, 26, 26, 26, 28, 28, 30, 30, 32, 34, 41, 41, 43, 43, 45, 46, 48, 48, 64, 64, 68, 79, 80, 80, 88, 88, 94, 100, 120, 120, 246, 246, 251, 274, 280, 280], "ζ = 1/2": [-18, 17, 18, 20, 21, 23, 24, 24, 24, 26, 26, 27, 28, 28, 30, 30, 37, 41, 45, 46, 47, 50, 52, 55, 57, 58, 72, 74, 78, 86, 88, 92, 94, 94, 116, 125, 242, 248, 248, 274, 279, 283]}, "(0, 0, ζ)": {"ζ = 0": [-14, -14, -9, 0, 0, 0, 16, 24, 24, 25, 25, 25, 26, 26, 28, 31, 32, 32, 34, 34, 35, 58, 58, 64, 64, 65, 65, 80, 80, 82, 82, 87, 93, 93, 112, 133, 242, 244, 244, 279, 279, 283], "ζ = 1/4*": [-17, -17, -14, 9, 9, 16, 21, 21, 21, 24, 24, 25, 28, 29, 29, 32, 32, 33, 34, 35, 35, 54, 54, 60, 66, 66, 66, 76, 76, 87, 87, 88, 94, 94, 109, 134, 240, 245, 245, 277, 277, 283], "ζ = 1/2": [-19, -19, -17, 14, 14, 19, 19, 22, 24, 24, 24, 26, 26, 31, 31, 32, 32, 32, 38, 38, 38, 51, 51, 54, 65, 67, 67, 75, 75, 89, 89, 90, 94, 94, 105, 135, 238, 247, 247, 275, 275, 283]}}, "density_of_states": {"bin_width_cm-1": 20, "percent_of_modes": [7, 34, 13, 10, 13, 2, 2, 0, 0, 0, 0, 0, 7, 5, 2], "percent_imaginary": 3.3}, "mean_frequency_cm-1": null, "zero_point_energy_meV_per_atom": null, "vibrational_entropy_J_per_K_mol_atoms": null, "isochoric_heat_capacity_J_per_K_mol_atoms": null}, "structure": {"cell": {"a": 7.874, "c": 9.664}, "sites": [["Rb", "3e", 0.5, 0, 0], ["Rb", "6i", 0.1758, 0.8242, 0.3201], ["Au", "1a", 0, 0, 0], ["Au", "2d", "1/3", "2/3", 0.6521], ["O", "2d", "1/3", "2/3", 0.168]], "relaxed_in": "r²SCAN", "starting_structure": "a calculated one from the Alexandria database"}, "ground_state": {"method": "r²SCAN", "program": "our DFT code", "energy_above_hull_meV_per_atom": 25, "magnetic_order": "none"}, "notes_on_the_results": {"notes": ["There are imaginary modes at 4 of the 4 wavevectors that were calculated. The lowest calculated mode is 19i cm⁻¹ at A. It has 100% of its kinetic energy on Rb. Rb moves furthest. So the crystal, as calculated, would probably distort at 0 K, unless zero-point motion prevents it. Heat can make such a structure stable, which harmonic phonons can't show.", "The sums over the modes don't count as values, since they need every mode to be real. With every imaginary mode, which is 3.3% of all, taken as a real one of the same size, the sums over the zone give a mean frequency of 79 cm⁻¹, a zero-point energy of 14.8 meV per atom, and at 298 K an entropy of 59.7 and a heat capacity of 24.4 J/(K·mol of atoms). The lowest gap in the spectrum runs from 135 to 238 cm⁻¹."]}, "run_times": {"this_property": ["Our DFT code, r²SCAN single point (14 atoms, 144 k-points): 42 s on 4 vCPUs (Intel Xeon).", "Our DFT code, r²SCAN single point, 95 runs: from 16 s (14 atoms, 288 k-points) to 5.6 min (28 atoms, 144 k-points) on 16 vCPUs, summing to 3.9 h.", "phonopy, phonon spectrum and thermal properties from given force constants (14 atoms): 2 s on 4 vCPUs (Intel Xeon).", "phonopy, phonon density of states from given force constants (14 atoms): 1 s on 4 vCPUs (Intel Xeon).", "phonopy, phonon dispersion from given force constants (14 atoms): 1 s on 4 vCPUs (Intel Xeon).", "Together these used 62 vCPU-hours."]}}